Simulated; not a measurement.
{"formula": "CdGeAs2", "space_group": "I-42d", "property": "point defect", "of": {"defect": "Sb on Ge's site"}, "method": {"name": "DD-RSH-CAM supercell at one k-point, with the atoms held where r²SCAN+rVV10 left them after a search in PBEsol, and corrected for its size", "program": "VASP 6.6.1, with our DFT code for the band gap and the permittivities, and pydefect 0.10.1 for the correction", "known_error": "Seventeen donors' levels were 0.19 eV from measured ones on average, but the six deeper than 0.1 eV were 0.4 off and the worst 1.7."}, "notes": ["Those differ slightly, which adds to the error of any difference between the runs, and can by itself fail a check.", "Charges from +1 to −1 were calculated, in a supercell of 48 atoms whose images lie 11.0 Å apart. There, at one mean-value k-point, away from Γ, VASP relaxed nine defect structures with PBEsol, and then, with r²SCAN+rVV10, the best at each charge that the defect held. A relaxation stops, often at its first step in the second functional, once it is predicted to gain under 4 meV more in the first or 8 meV in the second, and that gain is counted. One that runs out of steps may have up to 50 meV left. The size correction (after Kumagai and Oba) uses a static permittivity of 15.2 to 15.7 by axis, from our DFT code's perturbation theory with r²SCAN. That functional gives this crystal a direct gap of only 0.18 eV, so the permittivity is a rough one, from a coarse k-mesh that avoids the points of high symmetry.", "A shallow level's depth isn't the hybrid's own, since the model takes its mass and permittivity from the study in r²SCAN."], "caution": "Some of these results are doubtful; see the notes after them.", "values": {"host_band_gap_eV": 0.59, "stable_charges": [1, 0], "transition_levels": [{"charges": "+1/0", "above_valence_band_eV": 0.59, "below_conduction_band_eV": 0.0, "kind": "shallow donor"}]}, "structure": {"cell": {"a": 5.957, "c": 11.236}, "sites": [["Cd", "4a", 0, 0, 0], ["Ge", "4b", 0, 0, 0.5], ["As", "8d", 0.2784, 0.25, 0.125]], "relaxed_in": "r²SCAN+rVV10", "starting_structure": "a calculated one from the Materials Project"}, "ground_state": {"method": "r²SCAN+rVV10", "program": "our DFT code", "energy_above_hull_meV_per_atom": 0, "magnetic_order": "none"}, "notes_on_the_results": {"notes": ["VASP then ran DD-RSH-CAM on two of the defect's structures and on the perfect cell, with the atoms held. Those are the states that were stable in r²SCAN or might become so, and the hybrid hasn't tested any other charge. The valence-band top is the perfect cell's highest level, moved by r²SCAN's step from its k-point to the true top, and the gap of 0.6 eV is DD-RSH-CAM's by our DFT code. DD-RSH-CAM's share of exact exchange falls from 100% at short range to 7% at long range, which is the inverse of the crystal's electronic permittivity, and is half way between at 0.4 Å.", "As the Fermi level rises through the gap, the defect's charge goes from +1 to 0. (+1/0) is shallow: no deeper state of its electron was found, and a hydrogen-like model with a calculated band mass of 0.055 free-electron masses binds it by under 0.01 eV. No negative state was found to be stable in the gap.", "Counting from the valence-band top, the study from r²SCAN+rVV10's energies, in HSE06's gap of 0.5 eV, has (+1/0) shallow, under 0.01 eV from the conduction-band bottom by a hydrogen-like model.", "At a charge of +1, it has 4 As at 2.60 Å, where Ge had 4 As at 2.44 Å.", "With so narrow a gap in r²SCAN the bands are far from parabolic, so the band mass is rough, and so is a shallow level's depth. Only the nearest neighbours are listed, so longer bonds may be left out.", "The remaining notes are on the crystal's structure and ground state.", "In r²SCAN+rVV10, a gap as narrow as this crystal's is often half the real one, or less."]}, "run_times": {"this_property": ["Our DFT code, r²SCAN DFPT permittivity and Born charges with their ground state (8 atoms, 200 k-points, further k-points of its own for the field's response): 86 s on 16 vCPUs (AMD EPYC).", "Our DFT code, RPA@r²SCAN dielectric matrix at one q-point with its ground state (8 atoms, 4 k-points, 832 empty bands, 150 eV screening cutoff): 15 s on 16 vCPUs (AMD EPYC).", "Our DFT code, DD-RSH-CAM single point (8 atoms, 75 k-points): 41 s on 16 vCPUs (AMD EPYC).", "Our DFT code, DD-RSH-CAM's screened stand-in single point with band energies (8 atoms, 75 k-points, bands at 3 k-points): 56 s on 16 vCPUs (AMD EPYC).", "Our DFT code, r²SCAN single point, 2 runs (8 atoms): 5 s (75 k-points) and 8 s (200 k-points) on 4 vCPUs (AMD EPYC).", "Our DFT code, r²SCAN single point with band energies, 4 runs (8 atoms): from 6 s (147 k-points, bands at 3 k-points) to 13 s (5×5×5 k-mesh, bands at 4 k-points) on 4 vCPUs (AMD EPYC), summing to 39 s.", "Our DFT code, HSE06 single point (8 atoms, 75 k-points): 23 s on 16 vCPUs (AMD EPYC).", "Our DFT code, HSE06 single point with band energies (8 atoms, 75 k-points, bands at 3 k-points): 57 s on 16 vCPUs (AMD EPYC).", "Our DFT code, r²SCAN DFPT permittivity and Born charges with their ground state (8 atoms, 75 k-points): 13 min on 4 vCPUs (AMD EPYC).", "Our DFT code, r²SCAN DFPT Γ-point phonons with their ground state (8 atoms, 75 k-points): 9.9 min on 16 vCPUs (AMD EPYC).", "pydefect, finite-size charge corrections, 9 runs: 2 to 3 s each on 4 vCPUs (AMD EPYC), summing to 19 s.", "Its runs, timed or not, include those on the perfect crystal, and the semilocal search for the defect's structures."]}}